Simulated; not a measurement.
{"step": "cyclo[CH(SiH3)CHCHCHCH]* → (Cp)* + SiH3*", "abbreviations": {"Cp": "cyclopentadienyl, C5H5"}, "face": "CoSi(100)", "about": "Part of a network of reactions for the thermal atomic layer deposition of CoSi on itself. The slab was cut from the crystal at rev-vdW-DF2's lattice (a = 4.419 Å), and is 7.5 Å thick, with its lowest 50% of atoms held and Co and Si outermost. In rev-vdW-DF2 it had the lowest surface energy, by only 1 to 3%, of 29 endings of 6 low-index faces that aren't polar, each in its smallest cell, at chemical potentials midway between those of the film's equilibria with its two neighbouring solids. In rev-vdW-DF2's tests of this slab with Cl, CO and an adatom, a finer k-mesh than the energies' moved an energy of adsorption by up to 0.008 eV (0.5%), a wider cell (where the site was the same) by 0.005 eV (0.3%), and more held layers by 0.01 eV (0.7%), where the percentages are of those energies' mean size. The clean slab has no moment in rev-vdW-DF2, but r²SCAN+rVV10 has a magnetic state that is 20 meV an atom lower, which isn't used.", "method": "Plane-wave PAW DFT in our DFT code. rev-vdW-DF2 made the structures and vibrations, from starts that learned potentials proposed, and r²SCAN+rVV10, optB88-vdW and RPBE are single points on those structures. optB88-vdW is close kin to rev-vdW-DF2, so their agreement shows little, and RPBE has no dispersion, so it binds large fragments too weakly. A star marks what is adsorbed. Each fragment is alone in its cell on a clean face, where a film that grows is crowded and rough. Energies are electronic, with no zero-point energy unless they say so. The slab is Co48Si48, with its lowest 48 atoms held, in a cell of 1.17 nm² by 25 Å, with a dipole correction. Its k-mesh is 2×2 shifted for structures and 3×3 for energies, which are extrapolated from a Gaussian smearing of 0.2 eV. Each energy had a search for lower electronic states. rev-vdW-DF2's also tested for a magnet, and the other methods have spin only where it found one. Wavenumbers are with the slab held still, so by the reduced mass the stretch of a bond to one of its atoms is too low, by up to about half where that atom is much the lighter. Reactants and products are each at their lowest found, and apart, from runs that aren't among those timed here. For a metal complex that any cycle doses, a whole silane, H2, O2, O3 and N2O, that is only among the forms in which it lands from the gas. Free molecules and solids were relaxed in rev-vdW-DF2 too, in cells and meshes of their own, and each method has one cutoff for them and the slab. Atoms count as bonded within 1.22 times the sum of their covalent radii plus 0.1 Å, and hollows of different stacking aren't told apart.", "search": "The learned potential PET-MAD began 18 scans and 40 guesses with the bonds half made, and refined the lowest, which it also tried at 24 other places. Another learned potential climbed from 32 copies of the lowest tops. DFT tried 4 of the lowest paths, and a lower one may exist. Moves between sites and conformers are taken to be faster than the step. One calculator jumped between all these structures, which is the likely cause of any warning on its trajectory's energy.", "known_errors": ["Against 15 barriers of small molecules on Ru, Rh, Ir and NiAl, derived from measurements (three are those of functionals that match molecular beams, one of them RPBE), the mean absolute error was 0.41 eV (46% of the mean size) in rev-vdW-DF2, 0.50 (55%) in r²SCAN+rVV10, 0.35 (39%) in optB88-vdW and 0.16 (18%) in RPBE. On average rev-vdW-DF2 put the 7 from the gas 0.56 eV (77%) too low, the 5 splittings on the surface 0.29 eV (31%) too low and the 3 recombinations 0.28 eV (22%) too high. In rev-vdW-DF2, 29 differences between them of over 0.2 eV (0.87 on average) were 58% off, and 86% had the right sign. So rev-vdW-DF2 missed our pass mark (0.2 eV and 25%, with differences under 50% off and 85% right in sign). RPBE met it. Trends between faces are barely tested. No measured case had a halogen, a precursor or a large ligand, or was on Mo or a silicide.", "A random 162 steps were searched again on PET-MAD alone, about three times as hard and from another seed. In rev-vdW-DF2 its top was over 0.1 eV lower (about 14% of a typical barrier) in 24, and that much higher in 11. Only 10 of the lower ones were converged saddles that lead to the products, and those were at most 0.5 eV lower.", "As a test of the program alone, VASP made r²SCAN+rVV10 single points on the same structures for 1099 steps of smaller fragments without spin. Its barriers differed from our DFT code's by a mean 0.004 eV (0.6% of their mean size), and by at most 0.03."], "outcome": "The top is a saddle that was converged on DFT's forces, with a negative curvature along its mode. DFT relaxations from its two sides gave the structures before and after it. Those could stop at 0.05 eV/Å, so either may be a shelf and no true minimum.", "top_above_the_reactants_eV": {"rev-vdW-DF2": 0.7, "r²SCAN+rVV10": 0.73, "optB88-vdW": 0.73, "RPBE": 0.72, "range": "0.03 eV, 4% of their mean size (0.03 eV without RPBE)"}, "top_above_the_free_molecule_eV": {"rev-vdW-DF2": -1.42, "r²SCAN+rVV10": -1.68, "optB88-vdW": -1.28, "RPBE": 0.0, "range": "1.68 eV, 153% of their mean size (0.40 eV without RPBE)", "signs": "too near zero to tell"}, "reaction_energy_eV": {"rev-vdW-DF2": -0.3, "r²SCAN+rVV10": -0.37, "optB88-vdW": -0.21, "RPBE": -0.24, "range": "0.16 eV, 57% of their mean size (0.16 eV without RPBE)", "signs": "agree"}, "rates": {"about": "By transition-state theory, at kT/h over the highest in free energy of the top and the two sides, with no tunnelling, diffusion or count of equivalent paths. Where two fragments meet, a constant is per site, and is to be multiplied by both coverages. The adsorbate's atoms vibrate harmonically on a rigid slab, with imaginary modes and those under 50 cm⁻¹ raised to that, which understates the entropy of what is loosely bound.", "°C": [200, 300, 400], "forward": {"rev-vdW-DF2_zero_point_change_to_the_top_eV": -0.03, "rev-vdW-DF2_prefactor_over_the_top_at_300_°C_per_s": "4.3e+12", "log10_rate_constant_per_s": {"rev-vdW-DF2": [5.5, 6.8, 7.7], "r²SCAN+rVV10": [5.1, 6.5, 7.4], "optB88-vdW": [5.2, 6.5, 7.5], "RPBE": [5.2, 6.5, 7.5], "range": [0.4, 0.3, 0.3], "range_without_RPBE": [0.4, 0.3, 0.3]}}, "backward": {"rev-vdW-DF2_zero_point_change_to_the_top_eV": -0.02, "rev-vdW-DF2_prefactor_over_the_top_at_300_°C_per_s": "5.1e+12", "log10_rate_constant_per_s": {"rev-vdW-DF2": [2.3, 4.1, 5.4], "r²SCAN+rVV10": [1.1, 3.1, 4.6], "optB88-vdW": [2.9, 4.6, 5.9], "RPBE": [2.6, 4.3, 5.6], "range": [1.8, 1.5, 1.3], "range_without_RPBE": [1.8, 1.5, 1.3]}}, "from_the_gas": {"about": "Of an ideal gas that is trapped at every collision, and then either leaves or takes this step, on 15 sites a nm².", "collisions_per_site_and_s_at_10_Pa": [8200.0, 7500.0, 6900.0], "log10_chance_per_collision": {"rev-vdW-DF2": [0.0, 0.0, 0.0], "r²SCAN+rVV10": [0.0, 0.0, 0.0], "optB88-vdW": [0.0, 0.0, 0.0], "RPBE": [-5.9, -5.8, -5.7], "range": [5.9, 5.8, 5.7], "range_without_RPBE": [0.0, 0.0, 0.0]}}}, "in_rev-vdW-DF2": {"apart": {"cyclo[CH(SiH3)CHCHCHCH]*": "Si to 1 Co and 1 Si; H to 1 Co; C to 1 Co (×2)", "(Cp)*": "C to 1 Si; C to 1 Co (×2)", "SiH3*": "Si to 2 Co and 2 Si; H to 1 Co"}, "along_the_path": {"before": {"eV_against_the_top_on_the_structures_mesh": -0.58, "parting_Si1–C5_Å": 1.95, "bonded": "Si to 1 Co; H to 1 Co; C to 1 Co (×2)"}, "top": {"eV_against_the_top_on_the_structures_mesh": 0.0, "parting_Si1–C5_Å": 2.51, "bonded": "Si to 1 Co and 1 Si; H to 1 Co; C to 1 Co (×2); C to 1 Si"}, "after": {"eV_against_the_top_on_the_structures_mesh": -0.47, "parting_Si1–C5_Å": 3.73, "bonded": "Si to 1 Co and 1 Si; H to 1 Co; C to 1 Co (×2); C to 1 Si"}}, "at_the_top": {"bonds_to_the_slab_Å": {"Si1–Co(s)": [2.2], "Si1–Si(s)": [2.82], "H4–Co(s)": [1.56], "C7–Co(s)": [2.19], "C9–Co(s)": [2.13], "C11–Si(s)": [2.14]}, "own_bonds_Å": {"Si1–H2": 1.5, "Si1–H3": 1.5, "Si1–H4": 1.75, "C5–C7": 1.47, "C7–C9": 1.43, "C9–C11": 1.49, "C5–C13": 1.4, "C11–C13": 1.43}, "bader_charge_e": -0.38, "bader_charges_e": {"Si1": 1.84, "C5": -0.17, "C7": -0.11, "C9": -0.14, "C11": -0.35, "C13": -0.02}, "work_function_eV": {"clean": 4.79, "with_it": 4.31}, "d_band_centre_of_the_bonded_atoms_when_clean_eV": -1.05, "largest_move_of_a_slab_atom_Å": 0.18, "wavenumbers_cm-1": "200i 87 105 116 150 167 241 294 299 420 496 551 586 613 714 739 758 769 785 801 870 878 927 940 956 1000 1017 1043 1069 1218 1274 1312 1356 1400 1697 2074 2104 3042 3065 3082 3111 3114", "structure_Å": "Si1 0.00 0.00 2.14; H2 1.12 -0.38 3.06; H3 -1.05 0.64 3.00; H4 0.71 1.44 1.44; C5 -1.28 -2.07 2.73; H6 -0.88 -1.45 3.54; C7 -2.64 -1.93 2.21; H8 -3.26 -1.06 2.43; C9 -3.15 -3.23 1.96; H10 -4.19 -3.53 2.06; C11 -2.04 -4.20 2.19; H12 -2.21 -5.23 2.50; C13 -0.94 -3.44 2.71; H14 0.01 -3.86 3.04; Si(s) 1.23 -1.35 -0.01; Co(s) 0.24 0.80 0.10; Co(s) -2.94 -2.27 0.07; Si(s) -1.86 -4.41 0.07"}}, "doubts": ["Some of these results are doubtful; see the notes after them."], "notes_on_the_results": {"doubts": ["On PET-MAD the molecule broke as it landed in 40 of 112 tries, so it probably also has a faster way to split than this one."]}, "run_times": ["a search for a fragment's poses with the learned potential PET-MAD (110 atoms): 1,758 s on 16 vCPUs (AMD EPYC).", "a search for a step's saddles with the learned potential PET-MAD (110 atoms): 1,918 s on 16 vCPUs (AMD EPYC).", "rev-vdW-DF2 search for a saddle and its ends in our DFT code, with the learned potential PET-MAD choosing the steps, 2 runs (110 atoms): 584 to 906 s each on 16 vCPUs (AMD EPYC).", "rev-vdW-DF2 relaxation of a slab in our DFT code (96 atoms): 26 s on 16 vCPUs (AMD EPYC).", "rev-vdW-DF2 single point on a slab in our DFT code, with a search for lower electronic states, 3 runs (96 to 110 atoms): 18 to 719 s each on 16 vCPUs (AMD EPYC).", "r²SCAN+rVV10 single point on a slab in our DFT code, with a search for lower electronic states, 2 runs (96 to 110 atoms): 173 to 193 s each on 16 vCPUs (AMD EPYC).", "optB88-vdW single point on a slab in our DFT code, with a search for lower electronic states, 2 runs (96 to 110 atoms): 42 to 84 s each on 16 vCPUs (AMD EPYC).", "RPBE single point on a slab in our DFT code, with a search for lower electronic states, 2 runs (96 to 110 atoms): 36 to 76 s each on 16 vCPUs (AMD EPYC).", "searches for saddles and their ends with a learned potential, and not DFT (110 atoms): 28 s on one shared H100.", "rev-vdW-DF2 force constants of an adsorbate by finite differences in our DFT code, 3 runs (110 atoms): 571 to 620 s each on 16 vCPUs (AMD EPYC)."]}